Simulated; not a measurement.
{"series": "Core levels of the products of the adsorption of CF2 on H-ended (100) faces", "what_changes": "the semiconductor", "about": "These values are gathered from the members' own records, and the series may have further members that aren't given here. A pair of members is compared in the methods that have both. The methods disagree on it if two put it in opposite orders, each by more than any stated margin, and it's otherwise too close to tell if one is within that margin. Signs are counted likewise. A percentage is null where the mean size is within the margin. Agreement between methods doesn't show that they're right.", "quantities": [{"quantity": "C 1s binding energy from the clean face's vacuum level, in eV", "methods_and_checks": ["Plane-wave PAW DFT in VASP 6.6.1, as the difference of total energies with and without a core hole, corrected on a surface for the hole's periodic images. Each functional takes the same structure, which r²SCAN+rVV10 in our DFT code relaxed, mostly from a learned potential's proposal. Each element's binding energies are tied to one measured line, so the functionals' agreement on their size shows little, and it's their changes between members that test them. The runs have a frozen core, and on our test molecules r²SCAN's 2p shifts of Al, Si, P and S were on average 6 to 7% larger than all-electron PySCF's, by up to 0.6 eV, and some metals' were off by as large a share or more. A small shift whose initial- and final-state parts nearly cancel can be off by a larger one. A member with unlike atoms of an element gives the sort that its note names. Unless the quantity names an element, that atom can be of another element from one member to the next, as the one that binds comes first. Outside metals each face has its own zero, its vacuum level, so a change of binding energy between faces includes that of their potentials, and spectra wouldn't show it as it stands. Members can differ in their site and coverage, and their own records have the known errors."], "members": [{"member": "Si(100)-(2×1), with one H on each dimer atom", "note": "1s of C in CHF2, bonded to H and 2 F, and to Si of the surface", "r²SCAN": 293.04, "HSE06": 293.16, "PBEsol": 292.95}, {"member": "Si₀.₅Ge₀.₅(100)-(2×1), with one H on each dimer atom", "note": "1s of C in CF2, bonded to 2 F, and to Si and Ge of the surface", "r²SCAN": 292.12, "HSE06": 292.24, "PBEsol": 292.17}], "agreement": {"margin": 0.1, "all methods": {"on_each_member's_sign": {"agree": 2, "disagree": 0}, "on_each_pair's_order": {"agree": 1, "disagree": 0}}, "HSE06 against r²SCAN": {"on_each_member's_sign": {"agree": 2, "disagree": 0}, "on_each_pair's_order": {"agree": 1, "disagree": 0}, "mean_difference": 0.12, "mean_absolute_difference_as_percent_of_the_mean_size": 0.0, "mean_absolute_difference_in_changes_between_members_as_percent_of_their_mean_size": 0.0}, "PBEsol against r²SCAN": {"on_each_member's_sign": {"agree": 2, "disagree": 0}, "on_each_pair's_order": {"agree": 1, "disagree": 0}, "mean_difference": -0.02, "mean_absolute_difference_as_percent_of_the_mean_size": 0.0, "mean_absolute_difference_in_changes_between_members_as_percent_of_their_mean_size": 15.2}}}, {"quantity": "shift from free CF2's C bonded to 2 F, in eV", "methods_and_checks": ["Plane-wave PAW DFT in VASP 6.6.1, as the difference of total energies with and without a core hole, corrected on a surface for the hole's periodic images. Each functional takes the same structure, which r²SCAN+rVV10 in our DFT code relaxed, mostly from a learned potential's proposal. Each element's binding energies are tied to one measured line, so the functionals' agreement on their size shows little, and it's their changes between members that test them. The runs have a frozen core, and on our test molecules r²SCAN's 2p shifts of Al, Si, P and S were on average 6 to 7% larger than all-electron PySCF's, by up to 0.6 eV, and some metals' were off by as large a share or more. A small shift whose initial- and final-state parts nearly cancel can be off by a larger one. A member with unlike atoms of an element gives the sort that its note names. Unless the quantity names an element, that atom can be of another element from one member to the next, as the one that binds comes first. Outside metals each face has its own zero, its vacuum level, so a change of binding energy between faces includes that of their potentials, and spectra wouldn't show it as it stands. Members can differ in their site and coverage, and their own records have the known errors."], "members": [{"member": "Si(100)-(2×1), with one H on each dimer atom", "note": "1s of C in CHF2, bonded to H and 2 F, and to Si of the surface; counted from free CF2's C bonded to 2 F", "r²SCAN": -5.15, "HSE06": -5.4, "PBEsol": -5.16}, {"member": "Si₀.₅Ge₀.₅(100)-(2×1), with one H on each dimer atom", "note": "1s of C in CF2, bonded to 2 F, and to Si and Ge of the surface; counted from free CF2's C bonded to 2 F", "r²SCAN": -6.08, "HSE06": -6.33, "PBEsol": -5.95}], "agreement": {"margin": 0.1, "all methods": {"on_each_member's_sign": {"agree": 2, "disagree": 0}, "on_each_pair's_order": {"agree": 1, "disagree": 0}}, "HSE06 against r²SCAN": {"on_each_member's_sign": {"agree": 2, "disagree": 0}, "on_each_pair's_order": {"agree": 1, "disagree": 0}, "mean_difference": -0.25, "mean_absolute_difference_as_percent_of_the_mean_size": 4.5, "mean_absolute_difference_in_changes_between_members_as_percent_of_their_mean_size": 0.0}, "PBEsol against r²SCAN": {"on_each_member's_sign": {"agree": 2, "disagree": 0}, "on_each_pair's_order": {"agree": 1, "disagree": 0}, "mean_difference": 0.06, "mean_absolute_difference_as_percent_of_the_mean_size": 1.2, "mean_absolute_difference_in_changes_between_members_as_percent_of_their_mean_size": 15.1}}}, {"quantity": "F 1s binding energy from the clean face's vacuum level, in eV", "methods_and_checks": ["Plane-wave PAW DFT in VASP 6.6.1, as the difference of total energies with and without a core hole, corrected on a surface for the hole's periodic images. Each functional takes the same structure, which r²SCAN+rVV10 in our DFT code relaxed, mostly from a learned potential's proposal. Each element's binding energies are tied to one measured line, so the functionals' agreement on their size shows little, and it's their changes between members that test them. The runs have a frozen core, and on our test molecules r²SCAN's 2p shifts of Al, Si, P and S were on average 6 to 7% larger than all-electron PySCF's, by up to 0.6 eV, and some metals' were off by as large a share or more. A small shift whose initial- and final-state parts nearly cancel can be off by a larger one. A member with unlike atoms of an element gives the sort that its note names. Unless the quantity names an element, that atom can be of another element from one member to the next, as the one that binds comes first. Outside metals each face has its own zero, its vacuum level, so a change of binding energy between faces includes that of their potentials, and spectra wouldn't show it as it stands. Members can differ in their site and coverage, and their own records have the known errors."], "members": [{"member": "Si(100)-(2×1), with one H on each dimer atom", "note": "1s of F in CHF2, bonded to C", "r²SCAN": 691.27, "HSE06": 691.23, "PBEsol": 691.26}, {"member": "Si₀.₅Ge₀.₅(100)-(2×1), with one H on each dimer atom", "note": "1s of F in CF2, bonded to C", "r²SCAN": 690.72, "HSE06": 690.65, "PBEsol": 690.74}], "agreement": {"margin": 0.1, "all methods": {"on_each_member's_sign": {"agree": 2, "disagree": 0}, "on_each_pair's_order": {"agree": 1, "disagree": 0}}, "HSE06 against r²SCAN": {"on_each_member's_sign": {"agree": 2, "disagree": 0}, "on_each_pair's_order": {"agree": 1, "disagree": 0}, "mean_difference": -0.055, "mean_absolute_difference_as_percent_of_the_mean_size": 0.0, "mean_absolute_difference_in_changes_between_members_as_percent_of_their_mean_size": 5.5}, "PBEsol against r²SCAN": {"on_each_member's_sign": {"agree": 2, "disagree": 0}, "on_each_pair's_order": {"agree": 1, "disagree": 0}, "mean_difference": 0.005, "mean_absolute_difference_as_percent_of_the_mean_size": 0.0, "mean_absolute_difference_in_changes_between_members_as_percent_of_their_mean_size": 5.5}}}, {"quantity": "shift from free CF2's F bonded to C, in eV", "methods_and_checks": ["Plane-wave PAW DFT in VASP 6.6.1, as the difference of total energies with and without a core hole, corrected on a surface for the hole's periodic images. Each functional takes the same structure, which r²SCAN+rVV10 in our DFT code relaxed, mostly from a learned potential's proposal. Each element's binding energies are tied to one measured line, so the functionals' agreement on their size shows little, and it's their changes between members that test them. The runs have a frozen core, and on our test molecules r²SCAN's 2p shifts of Al, Si, P and S were on average 6 to 7% larger than all-electron PySCF's, by up to 0.6 eV, and some metals' were off by as large a share or more. A small shift whose initial- and final-state parts nearly cancel can be off by a larger one. A member with unlike atoms of an element gives the sort that its note names. Unless the quantity names an element, that atom can be of another element from one member to the next, as the one that binds comes first. Outside metals each face has its own zero, its vacuum level, so a change of binding energy between faces includes that of their potentials, and spectra wouldn't show it as it stands. Members can differ in their site and coverage, and their own records have the known errors."], "members": [{"member": "Si(100)-(2×1), with one H on each dimer atom", "note": "1s of F in CHF2, bonded to C; counted from free CF2's F bonded to C", "r²SCAN": -4.22, "HSE06": -4.23, "PBEsol": -4.27}, {"member": "Si₀.₅Ge₀.₅(100)-(2×1), with one H on each dimer atom", "note": "1s of F in CF2, bonded to C; counted from free CF2's F bonded to C", "r²SCAN": -4.76, "HSE06": -4.81, "PBEsol": -4.78}], "agreement": {"margin": 0.1, "all methods": {"on_each_member's_sign": {"agree": 2, "disagree": 0}, "on_each_pair's_order": {"agree": 1, "disagree": 0}}, "HSE06 against r²SCAN": {"on_each_member's_sign": {"agree": 2, "disagree": 0}, "on_each_pair's_order": {"agree": 1, "disagree": 0}, "mean_difference": -0.03, "mean_absolute_difference_as_percent_of_the_mean_size": 0.7, "mean_absolute_difference_in_changes_between_members_as_percent_of_their_mean_size": 7.4}, "PBEsol against r²SCAN": {"on_each_member's_sign": {"agree": 2, "disagree": 0}, "on_each_pair's_order": {"agree": 1, "disagree": 0}, "mean_difference": -0.035, "mean_absolute_difference_as_percent_of_the_mean_size": 0.8, "mean_absolute_difference_in_changes_between_members_as_percent_of_their_mean_size": 5.6}}}, {"quantity": "shift from the substrate's own line, of a surface atom that the species has changed, in eV", "methods_and_checks": ["Plane-wave PAW DFT in VASP 6.6.1, as the difference of total energies with and without a core hole, corrected on a surface for the hole's periodic images. Each functional takes the same structure, which r²SCAN+rVV10 in our DFT code relaxed, mostly from a learned potential's proposal. Each element's binding energies are tied to one measured line, so the functionals' agreement on their size shows little, and it's their changes between members that test them. The runs have a frozen core, and on our test molecules r²SCAN's 2p shifts of Al, Si, P and S were on average 6 to 7% larger than all-electron PySCF's, by up to 0.6 eV, and some metals' were off by as large a share or more. A small shift whose initial- and final-state parts nearly cancel can be off by a larger one. A member with unlike atoms of an element gives the sort that its note names. Unless the quantity names an element, that atom can be of another element from one member to the next, as the one that binds comes first. Outside metals each face has its own zero, its vacuum level, so a change of binding energy between faces includes that of their potentials, and spectra wouldn't show it as it stands. Members can differ in their site and coverage, and their own records have the known errors."], "members": [{"member": "Si(100)-(2×1), with one H on each dimer atom", "note": "2p3/2 of surface Si bonded to 3 Si, and to C of the species", "r²SCAN": 0.35, "HSE06": 0.36, "PBEsol": 0.3}, {"member": "Si₀.₅Ge₀.₅(100)-(2×1), with one H on each dimer atom", "note": "2p3/2 of surface Si bonded to H, Si and Ge, and to C of the species", "r²SCAN": 0.41, "HSE06": 0.4, "PBEsol": 0.32}], "agreement": {"margin": 0.1, "all methods": {"on_each_member's_sign": {"agree": 2, "disagree": 0}, "on_each_pair's_order": {"agree": 0, "disagree": 0, "too_close_to_tell": 1}}, "HSE06 against r²SCAN": {"on_each_member's_sign": {"agree": 2, "disagree": 0}, "on_each_pair's_order": {"agree": 0, "disagree": 0, "too_close_to_tell": 1}, "mean_difference": 0.0, "mean_absolute_difference_as_percent_of_the_mean_size": 2.6, "mean_absolute_difference_in_changes_between_members_as_percent_of_their_mean_size": null}, "PBEsol against r²SCAN": {"on_each_member's_sign": {"agree": 2, "disagree": 0}, "on_each_pair's_order": {"agree": 0, "disagree": 0, "too_close_to_tell": 1}, "mean_difference": -0.07, "mean_absolute_difference_as_percent_of_the_mean_size": 18.4, "mean_absolute_difference_in_changes_between_members_as_percent_of_their_mean_size": null}}}]}